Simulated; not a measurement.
{"material": "amorphous Zr₀.₉Si₀.₁O₁.₇₁N₀.₁₉ on monolayer WS₂", "family": "amorphous insulators on monolayer channels", "design": {"channel": "WS2", "host": "Zr", "guest": "Si", "share": 0.1, "nitrogen": 0.1}, "what": "one cell of amorphous Zr₀.₉Si₀.₁O₁.₇₁N₀.₁₉", "formula": "Zr31N6O61Si4", "method": "Quenched from the melt with the learned potential PET-MAD, which also gave the vibrations, and relaxed with its cell in r²SCAN (our DFT code). The gap with vibrations is from one snapshot, so its difference from the gap at rest is noisy. A gap is at Γ. It passes over one filled level for every 20 anions, and up to as many empty ones that are spread over fewer than ten atoms. The optical permittivity is from r²SCAN in VASP.", "check_against_measurements": {"summary": "This method failed its check, against 20 barriers for holes by photoemission on MoS₂ and WS₂ of one or more layers. A change of insulator was 1.31 eV off (root mean square), where 0.5 was allowed and predicting no change gives 1.28. The values were 1.0 eV off, and the worst, one each of TiO₂ and ZnO, 2.5 eV. Three changes of channel on silica were 0.95 eV off, against 0.57. Six conduction edges by internal photoemission were from 0.4 eV too low to 1.4 eV too high. These figures are from before hydrogen was tethered to the anions in the melt. The channel's gap, which the barrier for electrons subtracts, is unchecked, as are the density, the permittivity and the bonds.", "properties": {}}, "caveats": ["By our own rule, a cell is partly crystallised if its cations' strongest Bragg peak is over half a perfect crystal's. Glassy ones have 0.15 to 0.4 of it, and some lie between.", "The hybrid's gaps of these glasses can miss those of real films by about 2 eV either way. Silica's is 9.9 eV against a measured 8.9 (Afanas'ev and Stesmans, 2000)."], "quench_ps": 13.8, "partly_crystallised": false, "density_g_cm3": 4.847, "optical_permittivity_zz": 4.389, "gap_ev": {"r2scan": 3.654, "hse06": 4.601, "dielectric_dependent_pbe0": 5.169, "dielectric_dependent_pbe0_with_vibrations": 4.836}, "cations": {"Si": {"anions_around": 4.0, "median_bond_angstrom": 1.633}, "Zr": {"anions_around": 6.323, "median_bond_angstrom": 2.133}}, "largest_force_left_ev_angstrom": 0.051, "structure_from_learned_potential": {"lattice_angstrom": [[11.114, 0.0, 0.0], [0.0, 11.114, 0.0], [0.0, 0.0, 11.114]], "sites_fractional": [["O", 0.5462, 0.0806, 0.2552], ["Zr", 0.4268, 0.3983, 0.4087], ["Zr", 0.4268, 0.007, 0.9084], ["O", 0.0251, 0.8463, 0.0421], ["Zr", 0.6917, 0.3668, 0.1798], ["O", 0.9289, 0.9765, 0.6732], ["O", 0.7011, 0.221, 0.5795], ["Zr", 0.1297, 0.4788, 0.9961], ["O", 0.9668, 0.594, 0.0069], ["O", 0.6598, 0.724, 0.7199], ["Zr", 0.0903, 0.2424, 0.5384], ["O", 0.7954, 0.1995, 0.8523], ["O", 0.0845, 0.4738, 0.2028], ["O", 0.973, 0.4299, 0.8572], ["Zr", 0.2704, 0.5507, 0.2314], ["Zr", 0.4845, 0.737, 0.7908], ["O", 0.8453, 0.3871, 0.0477], ["N", 0.2415, 0.8931, 0.2001], ["Zr", 0.1257, 0.0338, 0.7671], ["O", 0.3962, 0.4085, 0.6058], ["O", 0.6168, 0.0298, 0.9338], ["Zr", 0.356, 0.0411, 0.2106], ["O", 0.7611, 0.0025, 0.3891], ["O", 0.8702, 0.8502, 0.882], ["N", 0.2555, 0.0851, 0.8825], ["O", 0.1024, 0.1505, 0.3746], ["O", 0.7401, 0.2422, 0.3433], ["O", 0.68, 0.5522, 0.1106], ["O", 0.765, 0.5454, 0.8785], ["O", 0.2366, 0.0974, 0.6002], ["Zr", 0.3384, 0.7912, 0.0715], ["Zr", 0.9825, 0.496, 0.6799], ["Zr", 0.5959, 0.5212, 0.9319], ["N", 0.5176, 0.1559, 0.754], ["O", 0.2443, 0.3751, 0.8635], ["O", 0.7825, 0.7764, 0.5255], ["O", 0.8447, 0.012, 0.0714], ["Zr", 0.6384, 0.652, 0.5404], ["O", 0.6487, 0.4656, 0.5393], ["Zr", 0.2831, 0.49, 0.7274], ["O", 0.0883, 0.2966, 0.0375], ["O", 0.2848, 0.4406, 0.0855], ["O", 0.8153, 0.4546, 0.307], ["O", 0.9386, 0.6796, 0.7297], ["O", 0.3419, 0.0733, 0.3848], ["Zr", 0.8888, 0.2005, 0.0179], ["Si", 0.9308, 0.941, 0.98], ["O", 0.0344, 0.182, 0.7026], ["O", 0.1851, 0.6671, 0.0971], ["Zr", 0.6475, 0.0079, 0.11], ["Zr", 0.6127, 0.2244, 0.9249], ["O", 0.163, 0.6691, 0.3464], ["Zr", 0.0382, 0.7297, 0.8758], ["Zr", 0.7976, 0.8235, 0.3378], ["N", 0.457, 0.935, 0.086], ["Zr", 0.271, 0.2368, 0.9807], ["O", 0.4361, 0.5612, 0.8092], ["O", 0.269, 0.3757, 0.3268], ["Zr", 0.5491, 0.3086, 0.6523], ["Zr", 0.3004, 0.7059, 0.4919], ["O", 0.1539, 0.5894, 0.8446], ["N", 0.7028, 0.8426, 0.1828], ["O", 0.5447, 0.4028, 0.2801], ["O", 0.4901, 0.9185, 0.7498], ["Zr", 0.6007, 0.6929, 0.1764], ["Zr", 0.9699, 0.5365, 0.339], ["O", 0.4895, 0.0221, 0.5483], ["O", 0.223, 0.6307, 0.6233], ["Si", 0.3347, 0.0215, 0.5176], ["O", 0.5698, 0.3751, 0.0307], ["Zr", 0.0877, 0.8, 0.2171], ["Zr", 0.6186, 0.1243, 0.4108], ["O", 0.9243, 0.7008, 0.28], ["Si", 0.5581, 0.0284, 0.6826], ["Zr", 0.8016, 0.365, 0.4796], ["Zr", 0.8471, 0.1444, 0.6839], ["O", 0.1333, 0.4069, 0.629], ["O", 0.4999, 0.2474, 0.475], ["O", 0.6064, 0.3782, 0.8061], ["O", 0.2946, 0.8824, 0.5191], ["Zr", 0.8196, 0.8335, 0.6977], ["O", 0.9149, 0.178, 0.5047], ["O", 0.1215, 0.8586, 0.7932], ["Zr", 0.1177, 0.2869, 0.2372], ["O", 0.9702, 0.9236, 0.3044], ["N", 0.713, 0.197, 0.0895], ["O", 0.3494, 0.8225, 0.8927], ["O", 0.4164, 0.6645, 0.177], ["Si", 0.8768, 0.4922, 0.9505], ["O", 0.8811, 0.352, 0.6461], ["O", 0.9043, 0.5383, 0.5141], ["O", 0.6465, 0.6878, 0.3596], ["O", 0.382, 0.5768, 0.3901], ["O", 0.4423, 0.1756, 0.0045], ["O", 0.7012, 0.9971, 0.6725], ["O", 0.5492, 0.6999, 0.9648], ["Zr", 0.923, 0.0957, 0.3408], ["O", 0.0243, 0.3633, 0.4056], ["O", 0.9971, 0.057, 0.9173], ["O", 0.9535, 0.2005, 0.1994], ["O", 0.4694, 0.6999, 0.5868], ["O", 0.2484, 0.178, 0.1595]]}, "structure_after_r2scan": {"lattice_angstrom": [[10.906, -0.046, 0.096], [-0.046, 11.321, -0.123], [0.096, -0.123, 11.101]], "sites_fractional": [["O", 0.5423, 0.0877, 0.253], ["Zr", 0.4215, 0.3952, 0.4148], ["Zr", 0.4251, 0.0076, 0.9066], ["O", 0.0253, 0.8486, 0.0417], ["Zr", 0.6915, 0.3689, 0.1799], ["O", 0.936, 0.9718, 0.6761], ["O", 0.7052, 0.2285, 0.5795], ["Zr", 0.1328, 0.4828, 0.9964], ["O", 0.9656, 0.5929, 0.0044], ["O", 0.6609, 0.7279, 0.7213], ["Zr", 0.0749, 0.2526, 0.5385], ["O", 0.7989, 0.2005, 0.8487], ["O", 0.0847, 0.4775, 0.2016], ["O", 0.9724, 0.4415, 0.8403], ["Zr", 0.2721, 0.5529, 0.2345], ["Zr", 0.4867, 0.7369, 0.7969], ["O", 0.845, 0.3873, 0.0357], ["N", 0.2391, 0.8949, 0.1992], ["Zr", 0.127, 0.0282, 0.7586], ["O", 0.4072, 0.4147, 0.6097], ["O", 0.6186, 0.0313, 0.9354], ["Zr", 0.3482, 0.0454, 0.2106], ["O", 0.7567, 0.0067, 0.3823], ["O", 0.8682, 0.8507, 0.8849], ["N", 0.2529, 0.0835, 0.883], ["O", 0.1044, 0.162, 0.3727], ["O", 0.7419, 0.2461, 0.3413], ["O", 0.6743, 0.5498, 0.1144], ["O", 0.7564, 0.547, 0.8808], ["O", 0.2473, 0.0701, 0.6117], ["Zr", 0.3448, 0.7917, 0.0729], ["Zr", 0.0032, 0.5093, 0.6678], ["Zr", 0.5867, 0.5172, 0.9396], ["N", 0.5209, 0.1505, 0.7519], ["O", 0.2497, 0.3766, 0.8616], ["O", 0.784, 0.7759, 0.5261], ["O", 0.8455, 0.0135, 0.0778], ["Zr", 0.6353, 0.6518, 0.5427], ["O", 0.658, 0.4731, 0.5401], ["Zr", 0.288, 0.4902, 0.7305], ["O", 0.0876, 0.3033, 0.033], ["O", 0.2908, 0.4524, 0.0829], ["O", 0.8095, 0.4624, 0.3063], ["O", 0.9437, 0.6822, 0.7314], ["O", 0.3393, 0.0632, 0.3878], ["Zr", 0.8923, 0.2005, 0.0147], ["Si", 0.9304, 0.9421, 0.9821], ["O", 0.0357, 0.1752, 0.7009], ["O", 0.1852, 0.6712, 0.0983], ["Zr", 0.6462, 0.0084, 0.1113], ["Zr", 0.6128, 0.2236, 0.9268], ["O", 0.1592, 0.6682, 0.3493], ["Zr", 0.0434, 0.7316, 0.8802], ["Zr", 0.7936, 0.8292, 0.3408], ["N", 0.4531, 0.9423, 0.0848], ["Zr", 0.2676, 0.2356, 0.9753], ["O", 0.4383, 0.5631, 0.8175], ["O", 0.2643, 0.3804, 0.3263], ["Zr", 0.5504, 0.3031, 0.6559], ["Zr", 0.29, 0.6943, 0.4989], ["O", 0.1633, 0.5934, 0.8493], ["N", 0.6979, 0.8444, 0.1851], ["O", 0.5426, 0.3974, 0.2866], ["O", 0.4919, 0.9161, 0.7484], ["Zr", 0.6004, 0.6931, 0.181], ["Zr", 0.9669, 0.5451, 0.3357], ["O", 0.4976, 0.0149, 0.5437], ["O", 0.1922, 0.6128, 0.6198], ["Si", 0.3411, 0.0056, 0.5169], ["O", 0.5668, 0.3721, 0.0357], ["Zr", 0.087, 0.7993, 0.2151], ["Zr", 0.617, 0.1305, 0.4073], ["O", 0.9182, 0.7032, 0.2785], ["Si", 0.5616, 0.0233, 0.68], ["Zr", 0.8065, 0.3682, 0.4746], ["Zr", 0.8484, 0.1369, 0.6815], ["O", 0.1487, 0.396, 0.6278], ["O", 0.4914, 0.2442, 0.4793], ["O", 0.5985, 0.3746, 0.8116], ["O", 0.305, 0.8671, 0.5095], ["Zr", 0.8272, 0.8293, 0.6986], ["O", 0.9113, 0.1609, 0.5024], ["O", 0.1236, 0.856, 0.7916], ["Zr", 0.1142, 0.2926, 0.2358], ["O", 0.9704, 0.9231, 0.306], ["N", 0.7141, 0.1991, 0.0886], ["O", 0.3487, 0.8241, 0.8943], ["O", 0.4128, 0.6744, 0.1921], ["Si", 0.8748, 0.4934, 0.9416], ["O", 0.9131, 0.3509, 0.623], ["O", 0.9144, 0.5482, 0.5131], ["O", 0.6397, 0.6939, 0.3649], ["O", 0.38, 0.5722, 0.3971], ["O", 0.4399, 0.1763, 0.0007], ["O", 0.7075, 0.9957, 0.6691], ["O", 0.5382, 0.6988, 0.9793], ["Zr", 0.9265, 0.0938, 0.3341], ["O", 0.0054, 0.3631, 0.3983], ["O", 0.9966, 0.0557, 0.9184], ["O", 0.9552, 0.1999, 0.1948], ["O", 0.4575, 0.6869, 0.6035], ["O", 0.2446, 0.1824, 0.1562]]}, "run_times": ["r²SCAN and HSE06 on the channel in our DFT code, 2 runs (3 to 12 atoms): 22 to 28 s each on 16 vCPUs (AMD EPYC, Intel Xeon).", "melt, quench and vibrations of the glass with PET-MAD, 6 runs (102 atoms): 2,022 to 2,582 s each on 4 vCPUs (AMD EPYC).", "r²SCAN relaxation of the glass in our DFT code, 6 runs (102 atoms): 144 to 319 s each on 16 vCPUs (AMD EPYC, Intel Xeon).", "levels of the glass in our DFT code, once with HSE06 and twice with dielectric-dependent PBE0, 6 runs (102 atoms): 202 to 369 s each on 16 vCPUs (AMD EPYC).", "melt and quench of the film with PET-MAD, 16 runs (125 atoms): 2,022 to 3,255 s each on 4 vCPUs (AMD EPYC).", "relaxation of the sheet on the film with PET-MAD and D3, 16 runs (161 atoms): 455 to 691 s each on 4 vCPUs (AMD EPYC).", "r²SCAN+rVV10 relaxation of the stack in our DFT code, 16 runs (161 atoms): 67 to 342 s each on 16 vCPUs (AMD EPYC, Intel Xeon)."]}